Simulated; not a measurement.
{"formula": "Ni5Cu", "space_group": "P4/mmm", "property": "electric field gradients and quadrupole couplings", "method": {"name": "r²SCAN", "program": "our DFT code", "known_error": "In our tests on 74 crystals, none a known magnet or with a U, 83 quadrupole couplings lay typically 10% from the measured ones, but small ones can be far off, and in four salts with nearly degenerate d orbitals Fe's Mössbauer splittings were mostly 1.6 to 3 times too large."}, "notes": ["The gradients are for atoms at rest. Vzz is the tensor's principal value of largest size. A coupling is the size of eQVzz/h, for the isotope's tabulated quadrupole moment Q (Stone, IAEA, INDC(NDS)-0833, 2021). A site's number counts its element's sites in the structure's order.", "The gradients are those of the magnetic state, whose order, uneven filling of the orbitals or slight distortion can give a site a gradient or an asymmetry that the structure's symmetry forbids. Where it makes a site's atoms differ, the largest is given. An NQR line leaves out the hyperfine field of that order, which would split it.", "The remaining notes are on the crystal's structure and ground state.", "r²SCAN can give a metal moments that are too large, or that the real one lacks, and can choose the wrong order."], "caution": "Some of these results are doubtful; see the notes after them.", "values": {"sites": {"Ni1": {"Vzz_1e21_V_per_m2": -0.52, "asymmetry": 0.0, "isotope": "61Ni", "quadrupole_coupling_size_MHz": 2.05, "highest_NQR_line_MHz": 1.03}, "Ni2": {"Vzz_1e21_V_per_m2": 0.0}, "Ni3": {"Vzz_1e21_V_per_m2": 0.55, "asymmetry": 0.0, "isotope": "61Ni", "quadrupole_coupling_size_MHz": 2.14, "highest_NQR_line_MHz": 1.07}, "Cu": {"Vzz_1e21_V_per_m2": -0.16, "asymmetry": 0.0, "Vzz_axis": "along c", "isotope": "63Cu", "quadrupole_coupling_size_MHz": 0.846, "highest_NQR_line_MHz": 0.423}}}, "structure": {"cell": {"a": 2.47, "c": 10.478}, "sites": [["Ni", "1a", 0, 0, 0], ["Ni", "2g", 0, 0, 0.3281], ["Ni", "2h", 0.5, 0.5, 0.1656], ["Cu", "1d", 0.5, 0.5, 0.5]], "relaxed_in": "r²SCAN", "starting_structure": "a calculated one from the Alexandria database"}, "ground_state": {"method": "r²SCAN", "program": "our DFT code", "energy_above_hull_meV_per_atom": 24, "magnetic_order": "ferromagnetic", "kind_of_order_is_decided_in_this_method": false}, "notes_on_the_results": {"notes": ["At Cu, a coarser mesh of k-points changes the gradient by 12%.", "By Löwdin's projections, Cu's d orbitals hold 9.76 electrons, and dxy + dx²−y² − (dxz + dyz)/2 − dz² is +0.01, with z along the axis of Vzz. These counts move charge from anions to cations, so they compare only between sites with like neighbours, and to about 0.03 electron. A positive imbalance makes Vzz more positive, but uneven p orbitals, which aren't counted, often outweigh it.", "At Ni2, Vzz is under 0.005 in size, and is counted as zero.", "The gradient at Ni1 and Ni3 is less sure than the known error says. In our repeats of gradients over 0.3 × 10²¹ V/m² that passed our other checks, our DFT code's and VASP's sizes differed by over a quarter at 17 of 48 sites of Ni and 12 of 44 of Ir, against 4% of all others.", "At Ni1 and Ni3, a coarser mesh of k-points may change the gradient by up to a quarter, or by 0.04 × 10²¹ V/m² where it is small.", "The remaining notes are on the crystal's structure and ground state.", "The magnetic order is undecided, since the lowest states are too close to rank with confidence."]}, "run_times": {"this_property": ["Our DFT code, r²SCAN single point with electric field gradients, 2 runs (6 atoms, spin-polarised): 39 s (2,888 k-points) and 60 s (6,250 k-points) on 16 vCPUs (AMD EPYC).", "Our DFT code, r²SCAN single point (6 atoms, 1,568 k-points, spin-polarised): 59 s on 4 vCPUs (AMD EPYC).", "Together these used 30 vCPU-minutes."]}}